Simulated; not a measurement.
{"formula": "BaB2Se4", "space_group": "Cccm", "property": "point defect", "of": {"defect": "Si on B's site"}, "method": {"name": "r²SCAN+rVV10 supercell at one k-point, searched from several starting structures in PBEsol, corrected for its size, and set against HSE06's band edges", "program": "VASP 6.6.1, with our DFT code for the band edges and the permittivity, and pydefect 0.10.1 for the correction"}, "notes": ["Charges from +1 to −1 were calculated, in a supercell of 56 atoms whose images lie 11.1 Å apart. There, at one mean-value k-point, away from Γ, VASP relaxed ten defect structures with PBEsol, and then, with r²SCAN+rVV10, the best at each charge that the defect held. A relaxation stops, often at its first step in the second functional, once it is predicted to gain under 4 meV more in the first or 8 meV in the second, and that gain is counted. One that runs out of steps may have up to 50 meV left. The size correction (after Kumagai and Oba) uses a static permittivity of 7.5 to 9.9 by axis.", "The remaining notes are on the crystal's structure and ground state.", "The crystal lies 16 meV per atom above another structure of this formula, one built by analogy with a form of BaB₂S₄, in space group Cc.", "The gap in r²SCAN+rVV10 is typically 20 to 30% too narrow, by our tests."], "caution": "Some of these results are doubtful; see the notes after them.", "structure": {"cell": {"a": 5.542, "b": 11.079, "c": 11.089}, "sites": [["Ba", "4a", 0, 0, 0.25], ["B", "8l", 0.0002, 0.2517, 0], ["Se", "8k", 0.25, 0.25, 0.1393], ["Se", "8l", 0.2495, 0.8894, 0]], "relaxed_in": "r²SCAN+rVV10", "starting_structure": "a calculated one, made by putting other elements into a structure from the Materials Project or the Crystallography Open Database and relaxing it with the learned potential PET-OMat"}, "values": {"host_band_gap_eV": 2.54, "stable_charges": [1, -1], "further_charges_may_be_stable": true, "transition_levels": [{"charges": "+1/-1", "above_valence_band_eV": 2.21, "below_conduction_band_eV": 0.33}], "formation_energy_with_fermi_level_at_valence_band_top_eV": {"+1": 0.04, "-1": 4.46}, "formation_energy_with_fermi_level_in_mid_gap_eV": 1.31, "growth_for_these_energies": {"favours_the_defect": "most", "chemical_potentials_from_elements_at_0_K_eV": {"Si": -1.84, "B": -0.35}, "in_equilibrium_with": ["the phases into which the crystal would decompose, in its place", "solid BSe from our own calculations", "solid Ba₂B₄Se₁₃ from the Materials Project", "solid Ba₇B₄Se₁₃ from the Materials Project", "solid Ba₂SiSe₄ from the Materials Project"]}}, "ground_state": {"method": "r²SCAN+rVV10", "program": "our DFT code", "energy_above_hull_meV_per_atom": 16, "magnetic_order": "none"}, "notes_on_the_results": {"notes": ["Aligned by the mean electrostatic potential, HSE06's valence-band top lies 0.30 eV below r²SCAN+rVV10's, and its conduction-band bottom 0.36 eV above r²SCAN+rVV10's, whose gap is 1.87 eV with the supercell's settings. Unless it is said below, a deep level stays put while those edges move, so its depth changes by that edge's shift.", "The level (+1/−1) is where those two charges cross, but the charge 0 may be stable between them, since the search for a trapped electron found only one that has at most a quarter of its orbital on any one atom, and whose depth this method can't give. Such a carrier can still be a small polaron that one atom shares with its neighbours. By r²SCAN or r²SCAN+rVV10, with the self-interaction taken out, most that we examined had over two thirds of their orbital on seven atoms. The charge of −1 may not be stable at all, since the state at a charge of 0 may lie lower.", "At a charge of +1, it has 4 Se at 2.25 to 2.28 Å, where B had 4 Se at 2.07 Å. At a charge of −1, it has 4 Se at 2.41 to 2.70 Å and 1 B at 2.82 Å, where B had 4 Se at 2.07 Å and 1 B at 2.77 Å, and lies 0.8 Å off the site, and one Se atom has moved 1.2 Å away from the defect's site.", "These energies put the crystal 13 meV per atom above its competing phases of other formulas, which is within the functional's error, so it is taken as level with them, which narrows the chemical potentials' range or fixes them.", "These further numbers aren't settled. A state at a charge of 0 isn't counted, since a carrier might trap itself more deeply. If it is counted, then by r²SCAN+rVV10's own states, at +1, 0 and −1, the metastable (+1/0) lies 0.05 eV below the conduction-band bottom. A carrier in a wide orbital is counted from its band edge there, and moves with it from r²SCAN to HSE06. The energy of an electron in a wide orbital depends on the cell. At its one k-point, the perfect crystal's lowest empty level lies 0.36 eV above the conduction-band bottom. At a charge of 0 the search for a trapped electron found one that is bound by 0.40 eV, but only 22% of it lies on its leading atom. The distortion that traps the electron costs 0.35 eV, so that its light would peak at 1.79 eV.", "Only the nearest neighbours are listed, so longer bonds may be left out. HSE06 often makes so wide a gap too narrow, by a few tenths of an eV or, in the widest, by over 2 eV, so levels may lie further from one edge or both than is given, and one just inside the true gap may be missed. The edges' error also passes into the formation energies of charged states, and of those with a shallow or localised carrier."], "on_the_method": {"known_error": "Twenty donors' levels were 0.15 eV from measured ones on average, but the seven deeper than 0.1 eV were 0.4 off and the worst 1.4; formation energies were 0.5 eV off for Schottky and Frenkel pairs, nearly all in halides, and a like calculation of neutral oxygen vacancies was 0.8 eV off."}}, "run_times": {"this_property": ["Our DFT code, r²SCAN single point, 2 runs (14 atoms): 9 s (24 k-points) and 20 s (144 k-points) on 4 vCPUs (AMD EPYC).", "Our DFT code, r²SCAN single point with band energies (14 atoms, 24 k-points, bands at 56 k-points): 12 s on 16 vCPUs (AMD EPYC).", "Our DFT code, r²SCAN single point with band energies, 2 runs (14 atoms): 12 s (81 k-points, bands at 4 k-points) and 13 s (24 k-points, bands at 8 k-points) on 4 vCPUs.", "Our DFT code, HSE06 single point with band energies (14 atoms, 24 k-points, bands at 1 k-point): 96 s on 16 vCPUs (Intel Xeon).", "Our DFT code, r²SCAN DFPT Γ-point phonons, permittivity and Born charges with their ground state (14 atoms, 48 k-points, further k-points of its own for the field's response): 2.6 min on 16 vCPUs (Intel Xeon).", "pydefect, finite-size charge corrections, 13 runs: 2 to 4 s each on 4 vCPUs (AMD EPYC), summing to 33 s.", "Its runs, timed or not, include those on the perfect crystal, and any on an element, but not those behind its hull of competing phases."]}}